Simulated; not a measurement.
{"material": "amorphous Al₀.₅Ga₀.₅O₁.₀₉N₀.₂₇ on Ge", "family": "amorphous insulators on silicon, germanium and other cubic channels", "design": {"channel": "Ge", "host": "Al", "guest": "Ga", "share": 0.5, "nitrogen": 0.2}, "what": "one periodic stack of amorphous Al₀.₅Ga₀.₅O₁.₀₉N₀.₂₇ and Ge(001), with two interfaces", "formula": "Al34Ga34Ge88N22O85", "method": "A stack is periodic, with two abrupt interfaces on Ge(001), and has no native oxide, interlayer, hydrogen or fixed charge. The insulator has just enough extra anions to take the electrons of the faces' cut bonds. The insulator was melted and quenched between the faces by the learned potential PET-MAD, with every mass set to 25 u, under restraints that keep the channel whole, its back bonds free of anions, the anions apart and the film unpolarised. Then r²SCAN relaxed it for up to about eight steps at one k-point, with the channel's inner planes held, and lined up the two sides by the potentials at their atoms. The insulator's edges are medians over 6 cells of the glass alone, which PET-MAD quenched and r²SCAN relaxed. They are from PBE0 with 1/ε∞ of exact exchange, in one snapshot of PET-MAD's zero-point and 300 K vibrations. The channel's edges are HSE06's at r²SCAN's lattice, with the valence edge raised as spin–orbit coupling raises r²SCAN's. The code is our DFT code, but for the channel's lattice and spin–orbit shift and the glass's ε∞, which are VASP's.", "check_against_measurements": {"summary": "This method failed its check, against internal photoemission from one group on 12 channels and photoemission from seven groups on silicon. Between channels, a change in the insulator's conduction edge over the channel's valence edge was 0.68 eV off (root mean square), where 0.5 was allowed and predicting no change gives 0.70. A change of insulator was 0.69 eV off for electrons, against 0.64, and 0.87 for holes, against 0.92. Without silica, both were about twice as far off as predicting no change. Against internal photoemission, the conduction edges of insulators other than silica lay 0.5 eV too low on silicon, on average, and 0.5 eV too high on germanium. Barriers for holes were 0.7 eV too high on average, and Al₂O₃'s and HfO₂'s on silicon 0.9 to 2.3 eV too high. Nine of the alloy channels weren't compared, SiGe among them. The channel's gap, which the barrier for electrons subtracts, is unchecked, as are the density, the permittivity and the bonds.", "properties": {}}, "caveats": ["The potential feels no long-range field, and it sets where the ions near the interface end up, and so the interface's dipole. Melting eight pairs again in r²SCAN moved their mean barriers by up to 0.7 eV, and the standard errors leave that out.", "A stack has a gap if r²SCAN gives it over 0.3 eV at its one k-point. The others are averaged in, and the mean is unsound if they are the majority.", "By our own rule, a cell is partly crystallised if its cations' strongest Bragg peak is over half a perfect crystal's. Glassy ones have 0.15 to 0.4 of it, and some lie between.", "The hybrid's gaps of these glasses can miss those of real films by about 2 eV either way. Silica's is 9.9 eV against a measured 8.9 (Afanas'ev and Stesmans, 2000)."], "against_photoemission": "This very pair wasn't compared. In the check's Al₂O₃ on Ge, the insulator's conduction edge over the channel's valence edge is 0.58 eV above one group's measured value, and the barrier for holes is 0.48 eV above what follows from that group's gap of the insulator. Nitrogen moves the valence edge, and this design may miss by another amount.", "this_stack": {"electron_barrier_ev": 1.322, "hole_barrier_ev": 2.924, "r2scan_gap_at_one_k_point_ev": 0.036}, "mean_of_all_stacks": {"electron_barrier_ev": 0.91, "hole_barrier_ev": 3.332, "percent_with_a_gap": 70.0}, "partly_crystallised": false, "strongest_bragg_peak_of_the_cations": 0.199, "mean_atom_of_the_channel_faces": {"bonds_to_insulator_anions": 1.875, "bonds_to_insulator_cations": 0.0, "bonds_along_the_face": 0.125, "share_with_under_four_bonds": 0.0}, "largest_force_left_ev_angstrom": 0.095, "quench_ps": 14.7, "structure_from_learned_potential": {"lattice_angstrom": [[11.361, 0.0, 0.0], [0.0, 11.361, 0.0], [0.0, 0.0, 33.578]], "sites_fractional": [["Ge", 0.015, 0.0205, 0.4101], ["Ge", 0.2228, 0.2253, 0.4215], ["Ge", 0.0169, 0.5559, 0.4287], ["Ge", 0.2353, 0.7459, 0.4115], ["Ge", 0.5088, 0.0011, 0.4384], ["Ge", 0.725, 0.2081, 0.4296], ["Ge", 0.4994, 0.527, 0.4274], ["Ge", 0.7156, 0.7366, 0.4361], ["Ge", 0.1118, 0.3879, 0.3857], ["Ge", 0.3796, 0.1145, 0.3865], ["Ge", 0.1241, 0.8797, 0.371], ["Ge", 0.3754, 0.6248, 0.3763], ["Ge", 0.6211, 0.3707, 0.3906], ["Ge", 0.8617, 0.1308, 0.3778], ["Ge", 0.6168, 0.8731, 0.388], ["Ge", 0.8646, 0.6413, 0.3862], ["Ge", 0.9982, 0.2558, 0.3396], ["Ge", 0.2591, 0.005, 0.3371], ["Ge", 0.991, 0.7478, 0.3375], ["Ge", 0.2469, 0.4934, 0.3391], ["Ge", 0.4995, 0.2503, 0.343], ["Ge", 0.7431, 0.9924, 0.3401], ["Ge", 0.5032, 0.754, 0.3392], ["Ge", 0.7488, 0.4981, 0.3439], ["Ge", 0.125, 0.125, 0.296], ["Ge", 0.375, 0.375, 0.296], ["Ge", 0.125, 0.625, 0.296], ["Ge", 0.375, 0.875, 0.296], ["Ge", 0.625, 0.125, 0.296], ["Ge", 0.875, 0.375, 0.296], ["Ge", 0.625, 0.625, 0.296], ["Ge", 0.875, 0.875, 0.296], ["Ge", 0.0, 0.0, 0.2538], ["Ge", 0.25, 0.25, 0.2538], ["Ge", 0.0, 0.5, 0.2538], ["Ge", 0.25, 0.75, 0.2538], ["Ge", 0.5, 0.0, 0.2538], ["Ge", 0.75, 0.25, 0.2538], ["Ge", 0.5, 0.5, 0.2538], ["Ge", 0.75, 0.75, 0.2538], ["Ge", 0.125, 0.375, 0.2115], ["Ge", 0.375, 0.125, 0.2115], ["Ge", 0.125, 0.875, 0.2115], ["Ge", 0.375, 0.625, 0.2115], ["Ge", 0.625, 0.375, 0.2115], ["Ge", 0.875, 0.125, 0.2115], ["Ge", 0.625, 0.875, 0.2115], ["Ge", 0.875, 0.625, 0.2115], ["Ge", 0.0, 0.25, 0.1692], ["Ge", 0.25, 0.0, 0.1692], ["Ge", 0.0, 0.75, 0.1692], ["Ge", 0.25, 0.5, 0.1692], ["Ge", 0.5, 0.25, 0.1692], ["Ge", 0.75, 0.0, 0.1692], ["Ge", 0.5, 0.75, 0.1692], ["Ge", 0.75, 0.5, 0.1692], ["Ge", 0.125, 0.125, 0.1269], ["Ge", 0.375, 0.375, 0.1269], ["Ge", 0.125, 0.625, 0.1269], ["Ge", 0.375, 0.875, 0.1269], ["Ge", 0.625, 0.125, 0.1269], ["Ge", 0.875, 0.375, 0.1269], ["Ge", 0.625, 0.625, 0.1269], ["Ge", 0.875, 0.875, 0.1269], ["Ge", 0.005, 0.9954, 0.0814], ["Ge", 0.2481, 0.2507, 0.0837], ["Ge", 0.9988, 0.4948, 0.0839], ["Ge", 0.2551, 0.755, 0.0839], ["Ge", 0.4935, 0.0024, 0.0851], ["Ge", 0.7538, 0.2534, 0.0833], ["Ge", 0.5027, 0.5018, 0.084], ["Ge", 0.7567, 0.747, 0.0832], ["Ge", 0.1215, 0.3691, 0.0398], ["Ge", 0.3738, 0.1295, 0.0415], ["Ge", 0.1438, 0.8804, 0.0371], ["Ge", 0.3881, 0.6351, 0.0416], ["Ge", 0.6347, 0.3875, 0.0415], ["Ge", 0.8833, 0.1312, 0.0406], ["Ge", 0.6254, 0.88, 0.0461], ["Ge", 0.8878, 0.6245, 0.0389], ["Ge", 0.0287, 0.216, 0.9909], ["Ge", 0.2525, 0.0316, 0.989], ["Ge", 0.0681, 0.6996, 0.0033], ["Ge", 0.2257, 0.5358, 0.0088], ["Ge", 0.513, 0.2528, 0.0028], ["Ge", 0.7222, 0.0304, 0.0062], ["Ge", 0.5431, 0.7387, 0.9972], ["Ge", 0.7428, 0.5223, 0.9937], ["O", 0.3613, 0.3493, 0.5532], ["O", 0.385, 0.4932, 0.4689], ["O", 0.2568, 0.0436, 0.8447], ["O", 0.2204, 0.1498, 0.5526], ["O", 0.4162, 0.1759, 0.8728], ["Al", 0.4993, 0.5477, 0.8496], ["O", 0.4227, 0.9172, 0.8757], ["O", 0.1927, 0.4662, 0.5076], ["O", 0.9762, 0.1707, 0.7326], ["Al", 0.1163, 0.1988, 0.8237], ["O", 0.4615, 0.9522, 0.4879], ["Ga", 0.5063, 0.9642, 0.7478], ["O", 0.9796, 0.7244, 0.8728], ["O", 0.6225, 0.47, 0.8228], ["Ga", 0.6867, 0.1506, 0.8647], ["O", 0.1614, 0.9256, 0.7466], ["O", 0.4117, 0.4375, 0.873], ["N", 0.1537, 0.6368, 0.4419], ["Al", 0.1301, 0.505, 0.7038], ["Al", 0.3491, 0.3054, 0.8528], ["Al", 0.8515, 0.8783, 0.6694], ["Ga", 0.5186, 0.2127, 0.9147], ["N", 0.9716, 0.2519, 0.9399], ["O", 0.8194, 0.0878, 0.8875], ["Ga", 0.683, 0.458, 0.7715], ["Al", 0.2326, 0.2873, 0.5819], ["O", 0.9126, 0.4033, 0.5416], ["Al", 0.5262, 0.6563, 0.6036], ["O", 0.6354, 0.2966, 0.8867], ["O", 0.0507, 0.2485, 0.5051], ["Al", 0.7006, 0.4504, 0.8716], ["O", 0.327, 0.8293, 0.4425], ["Al", 0.9647, 0.1086, 0.9088], ["N", 0.9448, 0.5021, 0.4728], ["Al", 0.8913, 0.1723, 0.6881], ["Ga", 0.1558, 0.7213, 0.851], ["O", 0.0819, 0.4284, 0.7487], ["O", 0.2197, 0.813, 0.8122], ["O", 0.6176, 0.111, 0.4506], ["O", 0.5785, 0.0768, 0.83], ["O", 0.369, 0.6666, 0.6032], ["O", 0.8317, 0.7625, 0.7048], ["Al", 0.261, 0.2576, 0.6796], ["Ga", 0.3254, 0.366, 0.5004], ["Al", 0.3486, 0.5883, 0.7388], ["Ga", 0.9903, 0.6704, 0.7788], ["N", 0.8479, 0.7416, 0.7939], ["N", 0.1928, 0.098, 0.6825], ["O", 0.6564, 0.4465, 0.6726], ["O", 0.2699, 0.5771, 0.6926], ["N", 0.3337, 0.989, 0.9454], ["Al", 0.8487, 0.5197, 0.516], ["O", 0.6077, 0.6216, 0.4493], ["Ga", 0.3117, 0.9773, 0.6701], ["O", 0.5996, 0.5662, 0.8907], ["N", 0.6142, 0.026, 0.5667], ["Ga", 0.2794, 0.7432, 0.5648], ["O", 0.8364, 0.4038, 0.7775], ["Al", 0.8413, 0.7731, 0.5248], ["O", 0.1499, 0.3667, 0.6763], ["Ga", 0.4931, 0.9342, 0.5495], ["O", 0.2968, 0.7113, 0.5104], ["O", 0.4558, 0.9369, 0.694], ["Al", 0.8551, 0.3121, 0.821], ["Al", 0.9294, 0.3071, 0.5825], ["Ga", 0.1591, 0.4591, 0.7981], ["N", 0.4624, 0.3058, 0.9555], ["O", 0.2335, 0.6215, 0.8819], ["O", 0.6366, 0.303, 0.5342], ["O", 0.8399, 0.3579, 0.8709], ["O", 0.3042, 0.4937, 0.7766], ["O", 0.1521, 0.8573, 0.888], ["O", 0.7538, 0.9378, 0.9667], ["N", 0.3318, 0.9008, 0.5521], ["O", 0.683, 0.5912, 0.7388], ["O", 0.9874, 0.2066, 0.6468], ["O", 0.7405, 0.2102, 0.678], ["O", 0.8197, 0.2389, 0.4691], ["Ga", 0.5334, 0.3768, 0.568], ["Ga", 0.3409, 0.6911, 0.6573], ["O", 0.9928, 0.2742, 0.8026], ["N", 0.0909, 0.9871, 0.6029], ["Al", 0.1538, 0.1266, 0.5009], ["O", 0.5737, 0.7901, 0.5804], ["O", 0.6201, 0.8411, 0.7352], ["O", 0.9017, 0.3485, 0.6984], ["O", 0.0608, 0.1794, 0.8732], ["Ga", 0.4856, 0.947, 0.9263], ["Ga", 0.1469, 0.5783, 0.9252], ["O", 0.1913, 0.9693, 0.4919], ["Ga", 0.117, 0.0826, 0.7331], ["O", 0.1594, 0.107, 0.7847], ["N", 0.6499, 0.6387, 0.9748], ["Al", 0.0265, 0.8177, 0.9144], ["Al", 0.1938, 0.7897, 0.7239], ["O", 0.8694, 0.3823, 0.6236], ["Al", 0.2478, 0.016, 0.5793], ["O", 0.9643, 0.7913, 0.6474], ["Ga", 0.3822, 0.786, 0.8004], ["O", 0.8365, 0.8833, 0.567], ["Ga", 0.8135, 0.7326, 0.8489], ["N", 0.8494, 0.166, 0.5661], ["O", 0.3551, 0.0405, 0.619], ["Al", 0.585, 0.5572, 0.6967], ["Ga", 0.6457, 0.6979, 0.9206], ["O", 0.7549, 0.8005, 0.4811], ["O", 0.3322, 0.7385, 0.7463], ["O", 0.0857, 0.3347, 0.5937], ["O", 0.1398, 0.72, 0.5875], ["Ga", 0.9655, 0.6753, 0.687], ["N", 0.7308, 0.8056, 0.8896], ["O", 0.7909, 0.4552, 0.9489], ["O", 0.3206, 0.2853, 0.7254], ["Al", 0.0623, 0.0727, 0.6487], ["Ga", 0.3566, 0.4091, 0.9298], ["N", 0.2343, 0.8226, 0.6684], ["N", 0.4017, 0.9514, 0.7904], ["O", 0.2098, 0.324, 0.8261], ["Ga", 0.7427, 0.7421, 0.7519], ["Ga", 0.5769, 0.8286, 0.6804], ["N", 0.2629, 0.5122, 0.9578], ["O", 0.62, 0.1403, 0.9902], ["O", 0.1101, 0.1221, 0.4393], ["Ga", 0.5977, 0.2107, 0.7058], ["O", 0.4421, 0.2848, 0.8049], ["Al", 0.6667, 0.1781, 0.5643], ["Ga", 0.782, 0.9435, 0.9137], ["Al", 0.2527, 0.5909, 0.482], ["O", 0.2714, 0.2317, 0.475], ["N", 0.1273, 0.1092, 0.9711], ["Al", 0.2321, 0.9679, 0.7964], ["O", 0.9539, 0.9256, 0.4449], ["O", 0.4725, 0.1774, 0.6762], ["O", 0.8174, 0.5681, 0.8616], ["O", 0.2533, 0.3092, 0.9025], ["N", 0.0562, 0.7028, 0.9504], ["N", 0.0748, 0.6756, 0.73], ["O", 0.3105, 0.2656, 0.6272], ["Ga", 0.1093, 0.8251, 0.6249], ["Al", 0.8974, 0.386, 0.921], ["Al", 0.9605, 0.3289, 0.7497], ["O", 0.7384, 0.2172, 0.815], ["Ga", 0.6899, 0.9017, 0.5918], ["O", 0.7931, 0.6358, 0.5393], ["Ga", 0.9431, 0.0132, 0.5701], ["O", 0.9249, 0.0149, 0.6747], ["Ga", 0.8971, 0.1805, 0.5106], ["Al", 0.103, 0.3076, 0.9043], ["O", 0.9913, 0.7769, 0.5153], ["Ga", 0.0416, 0.407, 0.5034], ["Al", 0.0143, 0.3726, 0.6503], ["O", 0.5946, 0.0642, 0.9136], ["Ga", 0.5864, 0.2014, 0.7925], ["O", 0.7072, 0.89, 0.6487], ["Ga", 0.0405, 0.9003, 0.4894], ["Ga", 0.2677, 0.9631, 0.8943], ["O", 0.593, 0.1007, 0.7469], ["O", 0.4734, 0.5067, 0.729], ["O", 0.5235, 0.7993, 0.9468], ["N", 0.0336, 0.461, 0.9027], ["Ga", 0.4115, 0.3663, 0.758], ["N", 0.5209, 0.6793, 0.6634], ["O", 0.9972, 0.0423, 0.5175], ["O", 0.5588, 0.5202, 0.5858], ["O", 0.5576, 0.2404, 0.6008], ["Al", 0.4419, 0.1751, 0.6266], ["Al", 0.7769, 0.3645, 0.6651], ["O", 0.9562, 0.9538, 0.9205], ["Al", 0.4292, 0.0396, 0.8418], ["O", 0.5988, 0.3246, 0.7494], ["Al", 0.9734, 0.5618, 0.8645], ["Al", 0.3187, 0.8725, 0.4934], ["N", 0.067, 0.5834, 0.8189], ["O", 0.46, 0.6654, 0.8204], ["O", 0.0145, 0.533, 0.6675]]}, "structure_after_r2scan": {"lattice_angstrom": [[11.361, 0.0, 0.0], [0.0, 11.361, 0.0], [0.0, 0.0, 33.578]], "sites_fractional": [["Ge", 0.0106, 0.0198, 0.4095], ["Ge", 0.219, 0.2245, 0.4209], ["Ge", 0.0166, 0.5553, 0.4278], ["Ge", 0.2343, 0.7458, 0.4103], ["Ge", 0.5065, 0.0029, 0.4365], ["Ge", 0.7228, 0.2096, 0.4281], ["Ge", 0.4975, 0.5276, 0.4259], ["Ge", 0.7145, 0.736, 0.4346], ["Ge", 0.1109, 0.3876, 0.3858], ["Ge", 0.3758, 0.1158, 0.3861], ["Ge", 0.1224, 0.881, 0.371], ["Ge", 0.3738, 0.6252, 0.3751], ["Ge", 0.6183, 0.3716, 0.3897], ["Ge", 0.8594, 0.1308, 0.3768], ["Ge", 0.6152, 0.8729, 0.3877], ["Ge", 0.8648, 0.6405, 0.3858], ["Ge", 0.9982, 0.2552, 0.3394], ["Ge", 0.2582, 0.0043, 0.3367], ["Ge", 0.9907, 0.7482, 0.3373], ["Ge", 0.2455, 0.492, 0.3387], ["Ge", 0.4982, 0.2492, 0.3422], ["Ge", 0.7418, 0.9914, 0.3394], ["Ge", 0.5034, 0.7538, 0.3385], ["Ge", 0.7482, 0.4984, 0.3434], ["Ge", 0.125, 0.125, 0.296], ["Ge", 0.375, 0.375, 0.296], ["Ge", 0.125, 0.625, 0.296], ["Ge", 0.375, 0.875, 0.296], ["Ge", 0.625, 0.125, 0.296], ["Ge", 0.875, 0.375, 0.296], ["Ge", 0.625, 0.625, 0.296], ["Ge", 0.875, 0.875, 0.296], ["Ge", 0.0, 0.0, 0.2538], ["Ge", 0.25, 0.25, 0.2538], ["Ge", 0.0, 0.5, 0.2538], ["Ge", 0.25, 0.75, 0.2538], ["Ge", 0.5, 0.0, 0.2538], ["Ge", 0.75, 0.25, 0.2538], ["Ge", 0.5, 0.5, 0.2538], ["Ge", 0.75, 0.75, 0.2538], ["Ge", 0.125, 0.375, 0.2115], ["Ge", 0.375, 0.125, 0.2115], ["Ge", 0.125, 0.875, 0.2115], ["Ge", 0.375, 0.625, 0.2115], ["Ge", 0.625, 0.375, 0.2115], ["Ge", 0.875, 0.125, 0.2115], ["Ge", 0.625, 0.875, 0.2115], ["Ge", 0.875, 0.625, 0.2115], ["Ge", 0.0, 0.25, 0.1692], ["Ge", 0.25, 0.0, 0.1692], ["Ge", 0.0, 0.75, 0.1692], ["Ge", 0.25, 0.5, 0.1692], ["Ge", 0.5, 0.25, 0.1692], ["Ge", 0.75, 0.0, 0.1692], ["Ge", 0.5, 0.75, 0.1692], ["Ge", 0.75, 0.5, 0.1692], ["Ge", 0.125, 0.125, 0.1269], ["Ge", 0.375, 0.375, 0.1269], ["Ge", 0.125, 0.625, 0.1269], ["Ge", 0.375, 0.875, 0.1269], ["Ge", 0.625, 0.125, 0.1269], ["Ge", 0.875, 0.375, 0.1269], ["Ge", 0.625, 0.625, 0.1269], ["Ge", 0.875, 0.875, 0.1269], ["Ge", 0.0045, 0.9957, 0.0817], ["Ge", 0.2479, 0.2489, 0.0837], ["Ge", 0.9984, 0.4937, 0.0838], ["Ge", 0.2563, 0.7543, 0.0838], ["Ge", 0.4951, 0.0001, 0.0853], ["Ge", 0.7538, 0.2521, 0.0833], ["Ge", 0.5031, 0.5009, 0.0842], ["Ge", 0.7564, 0.7464, 0.0832], ["Ge", 0.1209, 0.3674, 0.0396], ["Ge", 0.374, 0.1257, 0.0417], ["Ge", 0.1397, 0.877, 0.0374], ["Ge", 0.3869, 0.6314, 0.0415], ["Ge", 0.6332, 0.3846, 0.0412], ["Ge", 0.8812, 0.1279, 0.0401], ["Ge", 0.6239, 0.8765, 0.0454], ["Ge", 0.8872, 0.6242, 0.0387], ["Ge", 0.0265, 0.2119, 0.9912], ["Ge", 0.2523, 0.0255, 0.9897], ["Ge", 0.0675, 0.6954, 0.0027], ["Ge", 0.2259, 0.5328, 0.0083], ["Ge", 0.512, 0.2491, 0.0024], ["Ge", 0.7197, 0.0269, 0.0056], ["Ge", 0.542, 0.7334, 0.9971], ["Ge", 0.7429, 0.5187, 0.994], ["O", 0.3555, 0.3453, 0.5521], ["O", 0.3836, 0.4911, 0.4673], ["O", 0.2518, 0.0355, 0.8439], ["O", 0.2166, 0.1452, 0.5513], ["O", 0.4112, 0.1679, 0.872], ["Al", 0.4948, 0.5401, 0.849], ["O", 0.4174, 0.9097, 0.8753], ["O", 0.1901, 0.4633, 0.5052], ["O", 0.9714, 0.163, 0.7315], ["Al", 0.1114, 0.1908, 0.8231], ["O", 0.4577, 0.9548, 0.4859], ["Ga", 0.5018, 0.9551, 0.7474], ["O", 0.9754, 0.7175, 0.8716], ["O", 0.6178, 0.4623, 0.822], ["Ga", 0.6805, 0.143, 0.8642], ["O", 0.1591, 0.9182, 0.745], ["O", 0.4074, 0.43, 0.872], ["N", 0.1526, 0.6367, 0.4407], ["Al", 0.1243, 0.4979, 0.7029], ["Al", 0.3445, 0.2978, 0.8523], ["Al", 0.8469, 0.8701, 0.6679], ["Ga", 0.5134, 0.2049, 0.9142], ["N", 0.969, 0.244, 0.9394], ["O", 0.8144, 0.08, 0.886], ["Ga", 0.6776, 0.4498, 0.7707], ["Al", 0.2278, 0.2821, 0.5809], ["O", 0.9107, 0.4046, 0.5409], ["Al", 0.5219, 0.6517, 0.6024], ["O", 0.6297, 0.2897, 0.886], ["O", 0.0472, 0.2462, 0.504], ["Al", 0.6956, 0.4421, 0.8709], ["O", 0.3279, 0.8267, 0.4413], ["Al", 0.9582, 0.1026, 0.9076], ["N", 0.9436, 0.5033, 0.4721], ["Al", 0.8862, 0.1648, 0.6872], ["Ga", 0.1496, 0.7144, 0.8504], ["O", 0.0762, 0.4202, 0.7476], ["O", 0.2126, 0.8049, 0.8108], ["O", 0.617, 0.1102, 0.4482], ["O", 0.5732, 0.0682, 0.8291], ["O", 0.3647, 0.6629, 0.6018], ["O", 0.8264, 0.7544, 0.7032], ["Al", 0.2549, 0.2504, 0.6786], ["Ga", 0.323, 0.3644, 0.4992], ["Al", 0.3437, 0.58, 0.7373], ["Ga", 0.9857, 0.6601, 0.7778], ["N", 0.8437, 0.7332, 0.7927], ["N", 0.1883, 0.0905, 0.6814], ["O", 0.6514, 0.44, 0.6707], ["O", 0.265, 0.5692, 0.6909], ["N", 0.3307, 0.9843, 0.9451], ["Al", 0.8497, 0.5226, 0.5155], ["O", 0.606, 0.6219, 0.447], ["Ga", 0.307, 0.9702, 0.6692], ["O", 0.5961, 0.5592, 0.8898], ["N", 0.6112, 0.0223, 0.565], ["Ga", 0.2775, 0.7404, 0.5631], ["O", 0.8308, 0.3947, 0.7763], ["Al", 0.8361, 0.7731, 0.5235], ["O", 0.1445, 0.3593, 0.6754], ["Ga", 0.4898, 0.9318, 0.5479], ["O", 0.2962, 0.7086, 0.5088], ["O", 0.4505, 0.9288, 0.6932], ["Al", 0.85, 0.3045, 0.8204], ["Al", 0.9247, 0.305, 0.5809], ["Ga", 0.1539, 0.4503, 0.7973], ["N", 0.4582, 0.2988, 0.9549], ["O", 0.2284, 0.614, 0.8807], ["O", 0.6294, 0.2976, 0.5324], ["O", 0.8349, 0.3504, 0.8703], ["O", 0.2978, 0.4845, 0.7745], ["O", 0.1486, 0.8496, 0.8876], ["O", 0.7496, 0.9348, 0.9658], ["N", 0.3288, 0.8985, 0.55], ["O", 0.6781, 0.5829, 0.7376], ["O", 0.9832, 0.1994, 0.6463], ["O", 0.7355, 0.2025, 0.6772], ["O", 0.8189, 0.2381, 0.4675], ["Ga", 0.5279, 0.3715, 0.5668], ["Ga", 0.3361, 0.6839, 0.6562], ["O", 0.9876, 0.2662, 0.8018], ["N", 0.0869, 0.9821, 0.6015], ["Al", 0.1502, 0.1239, 0.4995], ["O", 0.5686, 0.7868, 0.5794], ["O", 0.6159, 0.8333, 0.734], ["O", 0.8963, 0.341, 0.6975], ["O", 0.056, 0.1725, 0.8724], ["Ga", 0.4816, 0.9391, 0.9258], ["Ga", 0.1426, 0.5714, 0.9244], ["O", 0.1878, 0.9667, 0.4898], ["Ga", 0.1125, 0.0748, 0.7322], ["O", 0.1523, 0.0978, 0.784], ["N", 0.6488, 0.6339, 0.9746], ["Al", 0.0218, 0.8111, 0.9137], ["Al", 0.189, 0.7815, 0.7227], ["O", 0.8642, 0.3746, 0.6227], ["Al", 0.2437, 0.0117, 0.578], ["O", 0.9603, 0.7839, 0.6458], ["Ga", 0.3754, 0.7771, 0.7997], ["O", 0.8323, 0.8821, 0.5658], ["Ga", 0.8093, 0.7241, 0.8481], ["N", 0.8447, 0.1642, 0.5641], ["O", 0.3507, 0.0336, 0.6178], ["Al", 0.5802, 0.5494, 0.6955], ["Ga", 0.6429, 0.6901, 0.9204], ["O", 0.7501, 0.8014, 0.4798], ["O", 0.3269, 0.73, 0.745], ["O", 0.0809, 0.328, 0.5925], ["O", 0.1355, 0.7184, 0.5843], ["Ga", 0.9611, 0.668, 0.6857], ["N", 0.7274, 0.7977, 0.8889], ["O", 0.7889, 0.4493, 0.9491], ["O", 0.3178, 0.2758, 0.7239], ["Al", 0.0577, 0.0658, 0.6478], ["Ga", 0.3524, 0.4023, 0.9292], ["N", 0.2291, 0.8154, 0.6668], ["N", 0.3966, 0.9425, 0.7897], ["O", 0.206, 0.3151, 0.8248], ["Ga", 0.7388, 0.7338, 0.7508], ["Ga", 0.5717, 0.8216, 0.6795], ["N", 0.259, 0.5064, 0.9569], ["O", 0.6196, 0.1382, 0.9895], ["O", 0.1063, 0.1222, 0.4385], ["Ga", 0.5928, 0.2021, 0.7053], ["O", 0.4368, 0.2764, 0.8039], ["Al", 0.6623, 0.1743, 0.5627], ["Ga", 0.7777, 0.9365, 0.9129], ["Al", 0.2513, 0.5886, 0.4805], ["O", 0.2689, 0.2296, 0.474], ["N", 0.1272, 0.1049, 0.9724], ["Al", 0.2274, 0.9601, 0.7956], ["O", 0.9491, 0.9253, 0.4443], ["O", 0.4704, 0.1683, 0.6747], ["O", 0.8131, 0.5601, 0.8603], ["O", 0.249, 0.3025, 0.9017], ["N", 0.0516, 0.6961, 0.9497], ["N", 0.0699, 0.6669, 0.7286], ["O", 0.3055, 0.2585, 0.626], ["Ga", 0.105, 0.8188, 0.6232], ["Al", 0.8932, 0.3787, 0.9208], ["Al", 0.9551, 0.3208, 0.7491], ["O", 0.7324, 0.2106, 0.8144], ["Ga", 0.6849, 0.8982, 0.591], ["O", 0.7879, 0.6362, 0.5384], ["Ga", 0.9392, 0.0114, 0.569], ["O", 0.9198, 0.007, 0.6732], ["Ga", 0.8941, 0.1769, 0.5089], ["Al", 0.0988, 0.3007, 0.904], ["O", 0.9859, 0.7744, 0.5138], ["Ga", 0.0383, 0.4044, 0.502], ["Al", 0.0082, 0.365, 0.6499], ["O", 0.5899, 0.0568, 0.9126], ["Ga", 0.5811, 0.1931, 0.7919], ["O", 0.7021, 0.883, 0.6475], ["Ga", 0.037, 0.8978, 0.4882], ["Ga", 0.263, 0.9567, 0.8941], ["O", 0.5876, 0.0921, 0.7463], ["O", 0.4681, 0.4984, 0.7271], ["O", 0.521, 0.7927, 0.9465], ["N", 0.0293, 0.4532, 0.902], ["Ga", 0.4061, 0.3579, 0.7571], ["N", 0.5163, 0.6725, 0.6619], ["O", 0.9943, 0.0399, 0.5165], ["O", 0.5532, 0.5161, 0.5835], ["O", 0.5519, 0.2352, 0.5992], ["Al", 0.4373, 0.1685, 0.6255], ["Al", 0.7715, 0.357, 0.6644], ["O", 0.953, 0.9484, 0.9197], ["Al", 0.4243, 0.0312, 0.8412], ["O", 0.5943, 0.3167, 0.7483], ["Al", 0.9691, 0.5533, 0.8637], ["Al", 0.3166, 0.8716, 0.4917], ["N", 0.0621, 0.574, 0.818], ["O", 0.4545, 0.6559, 0.8188], ["O", 0.0096, 0.5255, 0.6661]]}, "definitions": "The barrier for holes is the channel's valence edge less the insulator's, and that for electrons is the insulator's conduction edge less the channel's. By our own rule, the glass's valence edge passes over one filled level for every 20 anions, which in oxides usually puts it 0.2 to 0.7 eV under the highest, and with nitrogen can put it further. Its conduction edge passes over up to as many empty levels that are spread over fewer than ten atoms.", "run_times": ["r²SCAN and HSE06 on the channel's crystal in our DFT code (8 atoms): 44 s on 16 vCPUs (Intel Xeon).", "melt, quench and vibrations of the glass with PET-MAD, 6 runs (128 atoms): 2,276 to 3,330 s each on 4 vCPUs (AMD EPYC).", "r²SCAN relaxation of the glass in our DFT code, 6 runs (128 atoms): 139 to 602 s each on 16 vCPUs (AMD EPYC, Intel Xeon).", "levels of the glass in our DFT code, once with HSE06 and twice with dielectric-dependent PBE0, 6 runs (128 atoms): 248 to 465 s each on 16 vCPUs (AMD EPYC, Intel Xeon).", "melt and quench of the insulator on the channel with PET-MAD, 10 runs (263 atoms): 758 to 1,492 s each on 16 vCPUs (AMD EPYC, Intel Xeon).", "r²SCAN relaxation of the stack in our DFT code, 10 runs (263 atoms): 304 to 744 s each on 16 vCPUs (AMD EPYC, Intel Xeon)."]}